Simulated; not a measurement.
{"formula": "C14H18Cl2N2O2Pd", "space_group": "P2_1/c", "property": "relaxed structure and formation energy", "method": {"name": "r²SCAN+rVV10", "program": "dft", "known_error": "On molecular and organic crystals with hydrogen in our tests, none with a Hubbard U, it put 14 formation energies 0.1 eV per atom below their measured enthalpies, and made volumes 5% too small, on average. Its competing phases and elements may have used any of our builds. Put on one zero, their energies agreed within 0.13 meV per atom in nine of ten, but about one magnetic run in fifty ended in another state."}, "notes": ["The hull is built from a list of measured and predicted phases of these elements, in the same method. Most of those were relaxed by a learned potential and then loosely by DFT, which in a few left the potential's cell as it was.", "In our tests the cohesive energies of 22 transition metals missed by 0.4 eV per atom on average, and a compound carries its elements' errors in proportion.", "The formation energy leaves out zero-point energy, which matters with so much hydrogen, and in our tests those of compounds rich in N–H bonds lay 0.06 to 0.19 eV per atom below their measured enthalpies.", "The cohesive energy is relative to free atoms, and not to free molecules.", "An organic compound can lie far above the hull and still keep, since its bonds change only over high barriers.", "The groups are judged by their atoms' distances, and leave out bonds to metals.", "A label such as H1 counts that element's sites, in the structure's order.", "The formation energy is relative to N₂ molecules, H₂ molecules, fcc Pd (ferromagnetic in r²SCAN+rVV10, unlike the real metal; the moments lower that metal by about 10 meV per Pd atom), graphite, O₂ molecules and Cl₂ molecules.", "Our list of phases has no other structure of this formula, so none was compared.", "In a crystal of molecules, the gap in r²SCAN+rVV10 was typically 35 to 45% narrower than by G₀W₀ in our tests."], "structure": {"cell": {"a": 4.744, "b": 5.906, "c": 27.047, "beta": 94.05}, "sites": [["N", "4e", 0.1239, 0.2104, 0.9449], ["H", "4e", -0.009, 0.0256, 0.2511], ["H", "4e", 0.0159, 0.5196, 0.8164], ["H", "4e", 0.0168, 0.0946, 0.1253], ["H", "4e", 0.18, 0.1352, 0.46], ["H", "4e", 0.2173, 0.0637, 0.5713], ["H", "4e", 0.2688, 0.6448, 0.7783], ["H", "4e", 0.3027, 0.1365, 0.9336], ["H", "4e", 0.3875, 0.049, 0.1944], ["H", "4e", 0.4158, 0.6098, 0.8614], ["Pd", "2a", 0, 0, 0], ["C", "4e", 0.0883, 0.7352, 0.5949], ["C", "4e", 0.1358, 0.0036, 0.2837], ["C", "4e", 0.1393, 0.5605, 0.6292], ["C", "4e", 0.2518, 0.5698, 0.0986], ["C", "4e", 0.3467, 0.5848, 0.6674], ["C", "4e", 0.4604, 0.5441, 0.137], ["C", "4e", 0.4947, 0.2157, 0.3279], ["O", "4e", 0.3039, 0.2035, 0.2881], ["Cl", "4e", 0.3101, 0.7339, 0.9725]], "relaxed_in": "r²SCAN+rVV10", "before_relaxation": {"source": "a measured one from the Crystallography Open Database", "space_group": "P2_1/c", "cell": {"a": 4.733, "b": 6.007, "c": 27.692, "beta": 94.81}, "sites": [["N", "4e", 0.1173, 0.2075, 0.9468], ["H", "4e", 0.0097, 0.0183, 0.2546], ["H", "4e", 0.0286, 0.513, 0.8121], ["H", "4e", 0.0401, 0.0722, 0.1229], ["H", "4e", 0.162, 0.168, 0.4602], ["H", "4e", 0.2259, 0.0402, 0.5744], ["H", "4e", 0.266, 0.6199, 0.7814], ["H", "4e", 0.282, 0.151, 0.9385], ["H", "4e", 0.3861, 0.031, 0.1872], ["H", "4e", 0.4258, 0.5818, 0.8613], ["Pd", "2a", 0, 0, 0], ["C", "4e", 0.0967, 0.7336, 0.5934], ["C", "4e", 0.1388, 0.0074, 0.284], ["C", "4e", 0.1466, 0.5617, 0.6264], ["C", "4e", 0.257, 0.5752, 0.0977], ["C", "4e", 0.3517, 0.5864, 0.6645], ["C", "4e", 0.4636, 0.5502, 0.1358], ["C", "4e", 0.4921, 0.2187, 0.3302], ["O", "4e", 0.3015, 0.2061, 0.2899], ["Cl", "4e", 0.3006, 0.7362, 0.9725]]}}, "values": {"formation_energy_eV_per_atom": -0.229, "energy_above_hull_meV_per_atom": 201, "cohesive_energy_eV_per_atom": 4.65, "band_gap_eV": 2.25, "gap_is_direct": true, "least_direct_gap_eV": 2.25, "density_g_per_cm3": 1.86, "volume_Å3_per_atom": 9.69, "magnetic_order": "none", "covalent_groups_of_non_metals_per_formula_unit": {"C7H9NO": 2}, "dimensions_of_bonding": 0, "is_polar": false, "nearest_neighbours_Å": {"N–H": 1.02, "H–C": 1.08, "C–O": 1.36, "C–C": 1.38, "N–Pd": 2.06, "H–Cl": 2.28}, "neighbours": {"N": "2 H at 1.02 and 1.03 Å (108° apart), 1 C at 1.43 Å and 1 Pd at 2.06 Å (C–N–Pd 113°)", "H1, H2, H3, H5, H6, H8 and H9": "1 C at 1.08 to 1.10 Å", "H4": "1 N at 1.03 Å, facing 1 Cl at 2.28 Å (N–H···Cl 165°)", "H7": "1 N at 1.02 Å, with 1 Cl to the side at 2.60 Å (N–H···Cl 105°)", "Pd": "2 N at 2.06 Å (180° apart) and 2 Cl at 2.31 Å [PdN₂Cl₂ square]", "C1": "2 C at 1.39 and 1.40 Å and 1 N at 1.43 Å", "C2": "3 H (2 at 1.09 and 1 at 1.10 Å) and 1 O at 1.42 Å", "C3, C4, C5 and C6": "1 H at 1.08 to 1.09 Å and 2 C at 1.38 to 1.40 Å (C–C–C 120°)", "C7": "1 O at 1.36 Å and 2 C at 1.39 and 1.40 Å", "O": "2 C at 1.36 and 1.42 Å (117° apart)", "Cl": "1 H at 2.28 Å (bonded to another atom) and 1 Pd at 2.31 Å"}, "lowest_mixture_of_other_formulas": [{"formula": "C", "share_of_atoms": 0.321}, {"formula": "NH4Cl", "space_group": "P-43m", "share_of_atoms": 0.308, "formation_energy_eV_per_atom": -0.706, "structure_is_from": "the Materials Project"}, {"formula": "CH4", "space_group": "I-43m", "share_of_atoms": 0.192, "formation_energy_eV_per_atom": -0.258, "structure_is_from": "the Materials Project"}, {"formula": "H2O", "space_group": "R-3", "share_of_atoms": 0.154, "formation_energy_eV_per_atom": -1.067, "structure_is_from": "the Materials Project"}, {"formula": "Pd", "share_of_atoms": 0.026}], "energy_above_that_mixture_meV_per_atom": 201}, "measured": ["Measured at 173 K: a = 4.733 Å, b = 6.007 Å, c = 27.692 Å and β = 94.81° (Bon et al., Acta Crystallographica E, 2009; COD 2222073). The relaxed volume is 3.6% smaller. In the measured cell, the relaxed fractional coordinates put every atom but H within 0.09 Å of its measured place, and every H within 0.23 Å. A measured place of H is often rough, above all where it was found with X-rays, which hardly see H and put it too near the atom that it is bonded to."], "notes_on_the_results": {"notes": ["DFT reaches this structure both by itself and after a learned potential has taken the relaxation's first steps. No distortion of lower symmetry was looked for, except any that an order of spins or orbitals brings, so the crystal may be unstable against one.", "The strongest bonds, judged by their lengths, form separate PdC₁₄O₂N₂H₁₈Cl₂ groups, and the shortest contact between those is H–Cl at 2.28 Å. Between atoms other than H it is C–O at 3.27 Å.", "No moments survive from a start with parallel spins.", "The band gap is direct, at the zone-boundary point k = (0, 0.5, 0). The valence bands are as high at the zone-boundary point k = (0, 0.5, 0.5), to within 0.01 eV. Here k is in the reciprocal axes of the conventional cell."]}, "run_times": {"relaxation_and_ground_state": ["The learned potential PET-MAD, first guess at the structure, which DFT may not use (78 atoms): 25 s on 4 vCPUs (AMD EPYC).", "r²SCAN+rVV10 single point, 2 runs (78 atoms, 18 k-points, spin-polarised): 11 to 12 s each on 16 vCPUs (AMD EPYC).", "r²SCAN+rVV10 relaxation, 3 runs (78 atoms): from 21 s (18 k-points, 11 steps) to 35 s (18 k-points, 9 steps) on 16 vCPUs, summing to 83 s.", "r²SCAN+rVV10 single point with band energies, 3 runs (78 atoms, 18 k-points): from 15 s (bands at 36 k-points) to 42 s (bands at 48 k-points) on 16 vCPUs, summing to 74 s.", "Together these used 50 vCPU-minutes."]}}